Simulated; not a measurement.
{"formula": "BaSrMnS3", "space_group": "Cmcm", "property": "magnetic ground state among collinear orders", "method": {"name": "r²SCAN+rVV10", "program": "dft", "known_error": "On insulators without a U in our tests, it told rightly whether a magnet has a net moment or is an antiferromagnet in 124 of 135, missed measured ordered moments by 0.4 μB on average, and gave an order to 9 of 22 that really have none. Its competing phases and elements may have used any of our builds. Put on one zero, their energies agreed within 0.13 meV per atom in nine of ten, but about one magnetic run in fifty ended in another state."}, "notes": ["The moments are spins alone, and a site's is that within a sphere whose radius is about 0.4 of its atom's shortest bond.", "A label such as S2 counts that element's sites, in the structure's order.", "Without a U, the gap in r²SCAN+rVV10 of a compound with moments on an open d shell can be several times too narrow."], "caution": "Some of these results are doubtful; see the notes after them.", "values": {"magnetic_order": "antiferromagnetic", "kind_of_order_is_decided_in_this_method": true, "net_moment_μB_per_formula_unit": 0.0, "site_moments_μB": {"Mn": [4.03, -4.03], "S2": [0.05, -0.05]}, "list_of_orders": [{"order": "the ground state's order (spins opposed in all of the Mn–Mn pairs at 4.20 Å, none at 5.69 Å and half at 7.13 Å)", "energy_meV_per_magnetic_atom": -54}, {"order": "spins opposed in all of the Mn–Mn pairs at 4.20 Å, half at 5.69 Å and half at 7.13 Å", "energy_meV_per_magnetic_atom": -53}, {"order": "spins opposed in all of the Mn–Mn pairs at 4.20 Å, all at 5.69 Å and half at 7.13 Å", "energy_meV_per_magnetic_atom": -51}, {"order": "spins opposed in none of the Mn–Mn pairs at 4.20 Å, all at 5.69 Å and all at 7.13 Å", "energy_meV_per_magnetic_atom": -17.9}, {"order": "parallel spins", "energy_meV_per_magnetic_atom": 0}]}, "structure": {"cell": {"a": 4.187, "b": 13.604, "c": 11.254}, "sites": [["Ba", "4c", 0, 0.2522, 0.25], ["Sr", "4a", 0, 0, 0], ["Mn", "4c", 0, 0.5313, 0.25], ["S", "4c", 0, 0.9337, 0.25], ["S", "8f", 0, 0.3624, 0.584]], "relaxed_in": "r²SCAN+rVV10", "starting_structure": "a calculated one from the Open Quantum Materials Database"}, "ground_state": {"method": "r²SCAN+rVV10", "program": "dft", "energy_above_hull_meV_per_atom": 59}, "notes_on_the_results": {"notes": ["By their coarse meshes of k-points, the list's energies can be several meV off.", "Spins are opposed in all of the Mn–Mn pairs at 4.19 Å and in none at 5.69 Å. The spins form alternating (110) layers, 4.0 Å apart.", "This is the lowest state found from nine collinear starts. The list's distances and energies, per Mn, are from rougher runs with fewer k-points, on the structure relaxed from parallel spins. With the two compared states relaxed and with the full k-points, this state lies 57 meV per Mn below parallel spins. The list leaves out further states, from −17.2 up."]}}